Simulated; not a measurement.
{"series": "Sharp joins with PtAl(001)", "what_changes": "the other conductor, and with it the match of the lattices", "about": "These values are gathered from the members' own records, and the series may have further members that aren't given here. A pair of members is compared in the methods that have both. The methods disagree on it if two put it in opposite orders, each by more than any stated margin, and it's otherwise too close to tell if one is within that margin. Signs are counted likewise. A percentage is null where the mean size is within the margin. Agreement between methods doesn't show that they're right.", "quantities": [{"quantity": "the specific resistance at 300 K, in fΩ m²", "methods_and_checks": ["Landauer transmission at zero bias between perfect leads, by plane-wave DFT, with every method on one structure. The value is 1/G − (1/G₁ + 1/G₂)/2, where G₁ and G₂ are the ballistic conductances of the two leads alone. This method missed its lab check. On sharp joins of 27 pairs of elemental metals, the main method differed from the resistances measured in cold, mostly sputtered multilayers by a factor of 1.8 on average, with 16 too high, and several off by over threefold. A magnet counted by a quarter of the sum of its two spins' resistances. Without the 4 pairs that mix most in those samples the mean factor was 1.6. Where two pairs' measurements differ by over 75%, it ordered them rightly 83% of the time. Through a layer of h-BN it was many orders of magnitude under the one measurement, whose transferred sheet may not have been in clean contact. We found no usable measurement for a conducting liner, a residue or a compound's join."], "members": [{"member": "Cu(111)", "note": "17:4 cells of Cu:PtAl, with their closest rows 6° apart and strains of up to 1.9%. In LAK and PBEsol+SOC: a crystal has few channels. The first transmission failed in PBEsol+SOC, and was run again with other settings. In r²SCAN, PBEsol and LAK the slab has about 15 Å of each crystal, k-points that span 57 Å and Fermi–Dirac occupations at 300 K. In PBEsol+SOC the slab has about 15 Å of each crystal, k-points that span 38 Å and Fermi–Dirac occupations at 300 K.", "r²SCAN": 6.68, "PBEsol": 6.32, "LAK": 7.16, "PBEsol+SOC": 7.03}, {"member": "Mo(110)", "note": "20:6 cells of Mo:PtAl, with their closest rows 6° apart and strains of up to 1.0%. In LAK and PBEsol+SOC: a crystal has few channels. The first transmission failed in PBEsol+SOC, and was run again with other settings. In r²SCAN, PBEsol and LAK the slab has about 15 Å of each crystal, k-points that span 57 Å and Fermi–Dirac occupations at 300 K. In PBEsol+SOC the slab has about 15 Å of each crystal, k-points that span 38 Å and Fermi–Dirac occupations at 300 K. Other forms, in r²SCAN: 6.5 (0.04 J/m² higher).", "r²SCAN": 6.64, "PBEsol": 6.4, "LAK": 7.14, "PBEsol+SOC": 7.25}, {"member": "Ru(0001)", "note": "15:4 cells of Ru:PtAl, with their closest rows 7° apart and strains of up to 1.0%. In LAK and PBEsol+SOC: a crystal has few channels. In PBEsol+SOC: the sum over k-points may be over 5% off. Other forms, in r²SCAN: 10.2 (0.02 J/m² higher).", "r²SCAN": 8.02, "PBEsol": 7.81, "LAK": 8.6, "PBEsol+SOC": 8.5}], "agreement": {"margin": 0.02, "all methods": {"on_each_member's_sign": {"agree": 3, "disagree": 0}, "on_each_pair's_order": {"agree": 2, "disagree": 1}}, "PBEsol against r²SCAN": {"on_each_member's_sign": {"agree": 3, "disagree": 0}, "on_each_pair's_order": {"agree": 2, "disagree": 1}, "mean_difference": -0.27, "mean_absolute_difference_as_percent_of_the_mean_size": 3.8, "mean_absolute_difference_in_changes_between_members_as_percent_of_their_mean_size": 10.9}, "LAK against r²SCAN": {"on_each_member's_sign": {"agree": 3, "disagree": 0}, "on_each_pair's_order": {"agree": 2, "disagree": 0, "too_close_to_tell": 1}, "mean_difference": 0.52, "mean_absolute_difference_as_percent_of_the_mean_size": 7.3, "mean_absolute_difference_in_changes_between_members_as_percent_of_their_mean_size": 7.2}, "PBEsol+SOC against r²SCAN": {"on_each_member's_sign": {"agree": 3, "disagree": 0}, "on_each_pair's_order": {"agree": 2, "disagree": 1}, "mean_difference": 0.48, "mean_absolute_difference_as_percent_of_the_mean_size": 6.7, "mean_absolute_difference_in_changes_between_members_as_percent_of_their_mean_size": 18.8}}}, {"quantity": "the work of adhesion (the least, where several interfaces were parted), in J/m²", "methods_and_checks": ["Plane-wave DFT, at 0 K, with the other methods as single points. Works of adhesion missed our lab check, on 12 similar pairs, nearly all with Cu. Clean cells at 0 K differed from the measurements, most of which were made hot, by 99% of their size on average (10 too high)."], "members": [{"member": "Cu(111)", "note": "17:4 cells of Cu:PtAl, with their closest rows 6° apart and strains of up to 1.9%.", "r²SCAN": 2.32, "PBEsol": 2.5, "RPBE": 1.7}, {"member": "Mo(110)", "note": "20:6 cells of Mo:PtAl, with their closest rows 6° apart and strains of up to 1.0%.", "r²SCAN": 3.0, "PBEsol": 3.23, "RPBE": 2.47}, {"member": "Ru(0001)", "note": "15:4 cells of Ru:PtAl, with their closest rows 7° apart and strains of up to 1.0%.", "r²SCAN": 2.97, "PBEsol": 3.24, "RPBE": 2.39}], "agreement": {"margin": 0.05, "all methods": {"on_each_member's_sign": {"agree": 3, "disagree": 0}, "on_each_pair's_order": {"agree": 2, "disagree": 0, "too_close_to_tell": 1}}, "PBEsol against r²SCAN": {"on_each_member's_sign": {"agree": 3, "disagree": 0}, "on_each_pair's_order": {"agree": 2, "disagree": 0, "too_close_to_tell": 1}, "mean_difference": 0.227, "mean_absolute_difference_as_percent_of_the_mean_size": 8.2, "mean_absolute_difference_in_changes_between_members_as_percent_of_their_mean_size": 13.2}, "RPBE against r²SCAN": {"on_each_member's_sign": {"agree": 3, "disagree": 0}, "on_each_pair's_order": {"agree": 2, "disagree": 0, "too_close_to_tell": 1}, "mean_difference": -0.577, "mean_absolute_difference_as_percent_of_the_mean_size": 20.9, "mean_absolute_difference_in_changes_between_members_as_percent_of_their_mean_size": 13.2}}}]}